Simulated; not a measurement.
{"formula": "PdPt2Te2", "space_group": "P-1", "property": "Bader charges", "method": {"name": "r²SCAN, with Bader's analysis of the density", "program": "our DFT code", "known_error": "In our tests on over 100 crystals, our DFT code's and VASP's mean charges of an element differed by 0.01 e in the median, and by about 0.3 e at most, in perchlorates, where our DFT code's match a calculation with all the electrons."}, "notes": ["Sites are numbered by element in the order of the structure's list, and are given only where an element's atoms differ by 0.05 e or more.", "A Bader charge is not an oxidation state: in a salt it's usually smaller, and in an alloy it also counts how the atoms share the space.", "Our own script averages the atoms' charges, and gives any maximum of the density on a bond between two like atoms of a non-metal or metalloid to those atoms.", "Electrons between the atoms, as in an electride, count as an atom's unless the density has a maximum there.", "The values leave out spin–orbit coupling."], "structure": {"cell": {"a": 5.527, "b": 6.719, "c": 6.821, "alpha": 118.52, "beta": 103.34, "gamma": 101.74}, "sites": [["Pd", "2i", 0.2457, 0.0247, 0.4792], ["Pt", "2i", 0.1405, 0.4714, 0.7282], ["Pt", "2i", 0.381, 0.2764, 0.264], ["Te", "2i", 0.1421, 0.8885, 0.7824], ["Te", "2i", 0.3167, 0.6111, 0.195]], "relaxed_in": "r²SCAN", "starting_structure": "a calculated one from the Alexandria database"}, "values": {"mean_charges_e": {"Pd": -0.14, "Pt": -0.39, "Te": 0.45}, "charges_of_unlike_sites_e": {"Te1": 0.4, "Te2": 0.51}, "mean_basin_volumes_Å3": {"Pd": 16.8, "Pt": 20.4, "Te": 21.6}}, "ground_state": {"method": "r²SCAN", "program": "our DFT code", "energy_above_hull_meV_per_atom": 118, "magnetic_order": "none"}, "run_times": {"this_property": ["Our DFT code, r²SCAN single point with Bader charges (10 atoms, 490 k-points): 44 s on 16 vCPUs (Intel Xeon)."]}}